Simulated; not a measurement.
{"formula": "RbAcSe2", "space_group": "R-3m", "property": "relaxed structure and formation energy", "method": {"name": "r²SCAN+rVV10", "program": "dft", "known_error": "On compounds with a large volume per atom in our tests, it missed measured formation enthalpies by 0.06 eV per atom and volumes by 1.7% on average."}, "notes": ["A learned potential took the relaxation's first steps, and DFT finished it. No distortion of lower symmetry was looked for, except any that an order of spins or orbitals brings, so the crystal may be unstable against one.", "The values with spin–orbit coupling rest on a further run, with no atom moved. All the others leave it out.", "The hull is built from a list of measured and predicted phases of these elements, in the same method. Most of those were relaxed by a learned potential and then loosely by DFT, which in a few left the potential's cell as it was.", "The formation energy is relative to bcc Rb, fcc Ac and trigonal Se.", "Our list of phases has no other structure of this formula, so none was compared.", "Actinium has no stable isotope, so this crystal is radioactive.", "The gap in r²SCAN+rVV10 is typically 20 to 30% too narrow, by our tests.", "With spin–orbit coupling a gap in r²SCAN+rVV10 is usually too narrow, so it needn't be nearer the real one than the gap without."], "structure": {"cell": {"a": 4.579, "c": 23.722}, "sites": [["Rb", "3a", 0, 0, 0], ["Ac", "3b", 0, 0, 0.5], ["Se", "6c", 0, 0, 0.2371]], "relaxed_in": "r²SCAN+rVV10", "before_relaxation": {"source": "a calculated one from the Alexandria database", "space_group": "R-3m", "cell": {"a": 4.614, "c": 24.126}, "sites": [["Rb", "3a", 0, 0, 0], ["Ac", "3b", 0, 0, 0.5], ["Se", "6c", 0, 0, 0.2358]]}}, "values": {"formation_energy_eV_per_atom": -2.092, "energy_above_hull_meV_per_atom": 0, "cohesive_energy_eV_per_atom": 4.61, "band_gap_eV": 2.82, "gap_is_direct": false, "least_direct_gap_eV": 3.01, "density_g_per_cm3": 5.44, "volume_Å3_per_atom": 35.89, "magnetic_order": "none", "formation_energy_with_spin_orbit_eV_per_atom": -2.09, "band_gap_with_spin_orbit_eV": 2.67, "least_direct_gap_with_spin_orbit_eV": 2.83, "dimensions_of_bonding": 3, "is_polar": false, "nearest_neighbours_Å": {"Ac–Se": 3.13, "Rb–Se": 3.49}, "neighbours": {"Rb": "6 Se at 3.49 Å [RbSe₆ octahedron, angles 82 to 98°]", "Ac": "6 Se at 3.13 Å [AcSe₆ octahedron, angles 86 to 94°]", "Se": "3 Ac at 3.13 Å and 3 Rb at 3.49 Å"}, "lowest_mixture_of_other_formulas": [{"formula": "RbAc5Se8", "space_group": "I-4", "share_of_atoms": 0.7, "formation_energy_eV_per_atom": -2.32, "structure_is_from": "Alexandria"}, {"formula": "Rb2Se", "space_group": "Pnma", "share_of_atoms": 0.3, "formation_energy_eV_per_atom": -1.264, "structure_is_by_analogy": true}], "energy_above_that_mixture_meV_per_atom": -89}, "notes_on_the_results": {"notes": ["Through its 6 Se, Ac shares edges with 6 Ac. That count leaves out Rb.", "The Rb₂Se in the mixture lies 3 meV per atom below a measured form, which is in space group Fm-3m (COD 1535077).", "The relaxed crystal is itself among the listed phases, one built by analogy with a form of RbLaSe₂.", "No moments survive from a start with parallel spins.", "The band gap is indirect, from Γ to the zone-boundary point k = (0, 0.5, 1). The least direct gap lies at the zone-boundary point k = (0, 0.5, 1). Here k is in the reciprocal axes of the conventional cell."]}, "run_times": {"relaxation_and_ground_state": ["The learned potential PET-MAD, first guess at the structure, which DFT may not use (4 atoms): 13 s on 4 vCPUs (AMD EPYC).", "r²SCAN+rVV10 single point, 2 runs (4 atoms): 9 s (49 k-points) and 15 s (64 k-points, spin-polarised) on 4 vCPUs (AMD EPYC).", "r²SCAN+rVV10 relaxation, 2 runs (4 atoms): 25 s (256 k-points, 2 steps) and 53 s (64 k-points, 7 steps) on 4 vCPUs.", "r²SCAN+rVV10 single point with band energies, 2 runs (4 atoms, 64 k-points): 10 s (bands at 48 k-points) and 11 s (bands at 13 k-points) on 4 vCPUs.", "r²SCAN+rVV10+SOC single point with band energies (4 atoms, 49 k-points, bands at 10 k-points): 24 s on 4 vCPUs (AMD EPYC).", "r²SCAN+rVV10+SOC single point with band energies (4 atoms, 49 k-points, with a search for the band edges over many further k-points): 48 s on 16 vCPUs (AMD EPYC).", "Together these used 23 vCPU-minutes."]}}